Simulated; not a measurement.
{"property": "hyperfine couplings of a paramagnetic defect, as ESR and ENDOR would see them", "host": "wurtzite GaN", "formula": "GaN", "defect": "Fe on a site of Ga next to P on a site of N", "symbol": "Fe_Ga–P_N", "charge": -1, "spin_S": "2", "method": "Every coupling is calculated by DFT, and not measured, in the plane-wave PAW program VASP 6.6.1 (a patched build), with the tensors as in Szász, Hornos, Marsman and Gali (Phys. Rev. B 88, 075202). Each is under its method's name: the screened hybrid HSE06; DD-PBE0, an unscreened hybrid with a share of 1/ε∞ = 0.184 of exact exchange (with ε∞ from r²SCAN in our DFT code); the meta-GGA r²SCAN; or the GGA PBEsol. With less exact exchange a trapped carrier tends to spread further. The cell has 156 sites, on r²SCAN's lattice from our DFT code, with one mean-value k-point, a cutoff of 405 eV and the PAW files Fe_pv, Ga_d_GW, N and P_GW. The starting structure and the spin came from an earlier search over sites, shapes and spins, in r²SCAN and HSE06 in our DFT code. HSE06 relaxed it at that spin, aiming at forces under 0.05 eV/Å. Each method was then made self-consistent at that one structure and spin, from HSE06's orbitals. To show the one k-point's error, which is probably smaller in the hybrids, PBEsol was also run on a 2×2×2 Monkhorst–Pack mesh. The contact term includes VASP's perturbative term for the core's polarisation at Fe and N, which VASP finds with a GGA's potential in every method. It leaves out the frozen core's polarisation at Ga and P. No zero-field splitting is given, since this method can't give one for spins on heavier atoms or on separate anions. The calculation is scalar-relativistic, with no spin–orbit coupling, and so has no g shift and no orbital term. It has no vibrations either. Nuclear spins, moments and abundances are from EasySpin's table, after Stone (IAEA INDC(NDS)-0658 and 0650).", "lab_check": "For transition-metal guests' own nuclei, the method missed its check against 28 measured couplings: HSE06's median error in a coupling's size was 39%, with 8 within 30%. DD-PBE0's was 39%, r²SCAN's 51% and PBEsol's 48%. Even the 16 d³ and d⁵ ions of V to Fe, which have little orbital moment, were all too small in size in HSE06, by 30 to 57%. The 5 d⁷ and d⁸ ions of Co, Ni and Cu, whose orbital term is left out, were all too large, by 15 to 216%. For nuclei other than transition-metal guests' own, the method passed its check against 73 measured couplings of 45 centres: HSE06's median error in a coupling's size was 7%, with 65 within 30%. DD-PBE0's was 7%, r²SCAN's 10% and PBEsol's 19%. HSE06's median error in 16 measured quadrupole couplings' sizes was 8%, and 58 of 71 centres had the point group of their source's model. Signs weren't checked, and many of the measured values were read from abstracts or from others' tables. Another 8 measured centres have no finished calculation.", "known_error": "In tests in HSE06 on a few centres, the largest coupling of the atom with the most spin changed by up to 7% in a cell twice as large (5 centres, in SiC, AlN, Si₃N₄ and HfO₂), by up to 3% with a higher cutoff and finer grids (9 centres), and by under 1% when relaxed further (10). In the first two of those tests, weaker couplings changed by up to 11% and 6%. All of those were at the Γ point. For five more centres in smaller cells of InGaZnO₄, In₂O₃ and ZnO, three of them at a mean-value point, the higher cutoff and finer grids changed none by over 4%. In narrower gaps the spin reaches further, and the errors are larger: for Se⁺ in Si, in PBEsol, 512 sites on a mesh changed the nearest Si's coupling by about 20%, and a weaker one by over a factor of two. Each PAW file was tested on a few small radicals or free ions, against all-electron X2C in PySCF in the same functional, with the coupling's operator by our own code. Each isotope below has VASP's error in a for the worst test with s-like spin, and for the worst with pure p or d spin, whose a comes from polarisation alone, where there was such a test. Those errors are percentages of the all-electron HSE06 value, and a positive one lies on the side away from zero. With p or d spin, much of r²SCAN's and PBEsol's difference from HSE06 in a is this error in the core's treatment, so b and the atoms' spins compare the functionals more fairly. The field gradients weren't tested in that way. Quadrupole couplings of B, Zn, Ga, Ge and In may be somewhat off. Searching 61 defects again, with three times the random moves, found a lower state at 7 of their 183 stable charges (4%).", "definitions": "Couplings are for H = S·A·I, with the state's whole spin S, and include the sign of the isotope's magnetic moment. The isotropic part a is the contact term. The axial part b is half of the dipolar principal value of largest size, so an axial tensor has a + 2b along its axis and a − b across it. At g = 2, 28.0 MHz splits a line by 1 mT. Vzz is the electric field gradient's principal value of largest size, and η is |Vxx − Vyy|/|Vzz|. In the methods other than HSE06, b and Vzz are from the principal values whose axes lie nearest to HSE06's. An atom's spin is the net spin, in electrons, of all the space that is nearer to it than to any other atom, so a vacancy's is shared among its neighbours. The parts by angular momentum are those within its PAW sphere, which misses much of a diffuse orbital and can take in some of a neighbour's. Places are in Å from the defect's middle. They and the axes are in the Cartesian frame of the primitive cell below. A small v is a vacancy.", "notes": ["Spin lies in the d shell of Fe. Except in high-spin d⁵ and octahedral d³, the missing orbital term can change its couplings by up to a factor of three, or even their sign."], "structure_in_HSE06": {"in_words": "One Fe lies 0.45 Å from a 4-fold site of Ga, with 3 N at 1.99 to 2.07 Å and 1 P at 2.25 Å. One P lies on a 4-fold site of N, with 3 Ga at 2.20 Å and 1 Fe at 2.25 Å. Those two atoms are 2.25 Å apart.", "atoms_as_element_x_y_z_spin": ["Fe 0.00 -0.04 -1.12 3.54", "P 0.00 0.04 1.12 0.06", "N 1.74 -0.95 -1.42 0.08", "N -1.74 -0.95 -1.42 0.08", "N 0.00 2.01 -1.41 0.05", "Ga 0.00 2.07 1.98 0.00", "Ga -1.76 -0.97 1.98 0.01", "Ga 1.75 -0.97 1.98 0.01"]}, "spin_on_all_atoms_by_element": {"HSE06": {"Fe": 3.54, "Ga": 0.1, "N": 0.3, "P": 0.06}, "DD-PBE0": {"Fe": 3.48, "Ga": 0.11, "N": 0.34, "P": 0.07}, "r²SCAN": {"Fe": 3.42, "Ga": 0.11, "N": 0.39, "P": 0.08}, "PBEsol": {"Fe": 3.25, "Ga": 0.17, "N": 0.48, "P": 0.1}, "PBEsol on the mesh": {"Fe": 3.25, "Ga": 0.17, "N": 0.49, "P": 0.1}}, "isotopes": {"³¹P": {"I": "1/2", "γ/2π_MHz/T": 17.251, "natural_abundance_percent": 100.0, "tests_on_radicals": {"with s-like spin": {"all_electron_a_in_HSE06_MHz": 1159, "VASP's_error_percent": {"HSE06": 2, "r²SCAN": -4, "PBEsol": 3}}, "with pure p spin": {"all_electron_a_in_HSE06_MHz": 131, "VASP's_error_percent": {"HSE06": 14, "r²SCAN": -21, "PBEsol": 31}}, "VASP's_error_in_b_in_HSE06_percent": -1}}, "⁵⁷Fe": {"I": "1/2", "γ/2π_MHz/T": 1.379, "natural_abundance_percent": 2.119, "tests_on_radicals": {"with pure d spin": {"all_electron_a_in_HSE06_MHz": -40.0, "VASP's_error_percent": {"HSE06": -3, "r²SCAN": 23, "PBEsol": 2}}}}, "⁶⁹Ga": {"I": "3/2", "γ/2π_MHz/T": 10.248, "Q_barn": 0.171, "natural_abundance_percent": 60.108, "tests_on_radicals": {"with s-like spin": {"all_electron_a_in_HSE06_MHz": 1783, "VASP's_error_percent": {"HSE06": -1, "r²SCAN": -3, "PBEsol": 0}}, "with pure p spin": {"all_electron_a_in_HSE06_MHz": -310, "VASP's_error_percent": {"HSE06": 22, "r²SCAN": 31, "PBEsol": 5}}, "VASP's_error_in_b_in_HSE06_percent": -2}}, "¹⁴N": {"I": "1", "γ/2π_MHz/T": 3.078, "Q_barn": 0.02044, "natural_abundance_percent": 99.632, "tests_on_radicals": {"with s-like spin": {"all_electron_a_in_HSE06_MHz": 127, "VASP's_error_percent": {"HSE06": 2, "r²SCAN": 13, "PBEsol": 5}}, "with pure p spin": {"all_electron_a_in_HSE06_MHz": 26.2, "VASP's_error_percent": {"HSE06": 6, "r²SCAN": 67, "PBEsol": 22}}, "VASP's_error_in_b_in_HSE06_percent": 3}}}, "about_the_shells": "No symmetry was imposed on the runs. The approximate point group has those of the crystal's operations that keep the nearby atoms within 0.07 Å (0.2 Å in a flexible network, if its bonds match), and the main spins and their couplings within 15%, in HSE06 or on a mesh if one was run. Spins and tensors are averaged over it, since the supercell and its k-point often have less symmetry than the defect. Where they split like nuclei by more than that, the group found is too low. A shell is the nuclei of one element that lie about as far from the defect's middle and whose principal values match within about 5% of the largest, by symmetry or by chance. Its values are their mean, and its place, neighbours and axis are those of one of them. Only the defect's own atoms, those with the most spin and the most strongly coupled are given, and none that lies nearly as close to the defect's image in the next cell. The values are for one frozen structure, whose spin can be gathered on fewer atoms than ESR finds. A real centre that hops or tunnels between like distortions shows their average, and one on another of the host's sites may differ.", "approximate_point_group": "Cs", "shells": [{"nucleus": "³¹P", "count": 1, "role": "the defect's own", "place_Å": "0.00 0.04 1.12", "from_the_nearest_atom_with_the_most_spin_Å": 2.25, "neighbours": "3 Ga at 2.20 Å and 1 Fe at 2.25 Å", "spin_on_each_atom": {"HSE06": 0.06, "DD-PBE0": 0.068, "r²SCAN": 0.081, "PBEsol": 0.1, "PBEsol on the mesh": 0.098}, "spin_in_its_sphere_in_HSE06": {"s": 0.01, "p": 0.015, "d": 0.005}, "isotropic_a_MHz": {"HSE06": 56.6, "DD-PBE0": 59.6, "r²SCAN": 65.6, "PBEsol": 68.1, "PBEsol on the mesh": 66.9}, "axial_b_MHz": {"HSE06": 4.01, "DD-PBE0": 4.51, "r²SCAN": 5.19, "PBEsol": 6.09, "PBEsol on the mesh": 6.02}, "principal_values_in_HSE06_MHz": [64.6, 52.7, 52.5], "axis_of_b_in_HSE06": "0.00 0.04 1.00"}, {"nucleus": "⁵⁷Fe", "count": 1, "role": "the defect's own and the one with the most spin in HSE06", "place_Å": "0.00 -0.04 -1.12", "neighbours": "3 N at 1.99 to 2.07 Å and 1 P at 2.25 Å", "spin_on_each_atom": {"HSE06": 3.539, "DD-PBE0": 3.483, "r²SCAN": 3.417, "PBEsol": 3.25, "PBEsol on the mesh": 3.248}, "spin_in_its_sphere_in_HSE06": {"s": 0.024, "p": 0.066, "d": 3.355}, "isotropic_a_MHz": {"HSE06": -12.2, "DD-PBE0": -11.5, "r²SCAN": -8.09, "PBEsol": -8.78, "PBEsol on the mesh": -8.82}, "core's_part_of_a_in_HSE06_MHz": -28.5, "axial_b_MHz": {"HSE06": 5.55, "DD-PBE0": 5.43, "r²SCAN": 4.94, "PBEsol": 4.86, "PBEsol on the mesh": 4.86}, "principal_values_in_HSE06_MHz": [-18.8, -16.6, -1.06], "axis_of_b_in_HSE06": "1.00 0.00 0.00"}, {"nucleus": "⁶⁹Ga", "count": 2, "place_Å": "1.61 -2.71 -0.68", "from_the_nearest_atom_with_the_most_spin_Å": 3.14, "neighbours": "4 N at 1.91 to 1.96 Å", "spin_on_each_atom": {"HSE06": 0.008, "DD-PBE0": 0.008, "r²SCAN": 0.009, "PBEsol": 0.011, "PBEsol on the mesh": 0.011}, "spin_in_its_sphere_in_HSE06": {"s": 0.003, "p": 0.003, "d": 0.003}, "isotropic_a_MHz": {"HSE06": 13.7, "DD-PBE0": 14.9, "r²SCAN": 16.4, "PBEsol": 19.7, "PBEsol on the mesh": 18.3}, "axial_b_MHz": {"HSE06": 0.82, "DD-PBE0": 0.85, "r²SCAN": 0.86, "PBEsol": 0.96, "PBEsol on the mesh": 0.97}, "principal_values_in_HSE06_MHz": [15.3, 13.2, 12.5], "axis_of_b_in_HSE06": "-0.11 0.93 -0.35", "quadrupole_coupling_eQVzz/h_MHz": {"HSE06": -12.5, "DD-PBE0": -12.3, "r²SCAN": -11.7, "PBEsol": -11.1, "PBEsol on the mesh": -11.1}, "η_in_HSE06": 0.39}, {"nucleus": "⁶⁹Ga", "count": 1, "place_Å": "0.00 0.04 -5.87", "from_the_nearest_atom_with_the_most_spin_Å": 4.74, "neighbours": "4 N at 1.95 Å", "spin_on_each_atom": {"HSE06": 0.006, "DD-PBE0": 0.007, "r²SCAN": 0.008, "PBEsol": 0.009, "PBEsol on the mesh": 0.009}, "spin_in_its_sphere_in_HSE06": {"s": 0.002, "p": 0.004}, "isotropic_a_MHz": {"HSE06": 11.0, "DD-PBE0": 12.4, "r²SCAN": 15.5, "PBEsol": 19.4, "PBEsol on the mesh": 17.4}, "axial_b_MHz": {"HSE06": 0.81, "DD-PBE0": 0.84, "r²SCAN": 0.89, "PBEsol": 0.96, "PBEsol on the mesh": 0.96}, "principal_values_in_HSE06_MHz": [12.6, 10.2, 10.2], "axis_of_b_in_HSE06": "0.00 0.00 1.00", "quadrupole_coupling_eQVzz/h_MHz": {"HSE06": 1.18, "DD-PBE0": 1.05, "r²SCAN": 1.08, "PBEsol": 0.64, "PBEsol on the mesh": 0.66}, "η_in_HSE06": 0.12}, {"nucleus": "⁶⁹Ga", "count": 2, "place_Å": "3.20 0.03 -0.68", "from_the_nearest_atom_with_the_most_spin_Å": 3.22, "neighbours": "4 N at 1.90 to 1.96 Å", "spin_on_each_atom": {"HSE06": 0.007, "DD-PBE0": 0.007, "r²SCAN": 0.008, "PBEsol": 0.011, "PBEsol on the mesh": 0.011}, "spin_in_its_sphere_in_HSE06": {"s": 0.002, "p": 0.003, "d": 0.003}, "isotropic_a_MHz": {"HSE06": 10.3, "DD-PBE0": 11.3, "r²SCAN": 12.2, "PBEsol": 14.2, "PBEsol on the mesh": 14.8}, "axial_b_MHz": {"HSE06": 0.73, "DD-PBE0": 0.76, "r²SCAN": 0.78, "PBEsol": 0.85, "PBEsol on the mesh": 0.86}, "principal_values_in_HSE06_MHz": [11.8, 9.98, 9.26], "axis_of_b_in_HSE06": "0.86 0.34 0.38", "quadrupole_coupling_eQVzz/h_MHz": {"HSE06": -12.9, "DD-PBE0": -12.7, "r²SCAN": -12.1, "PBEsol": -11.7, "PBEsol on the mesh": -11.7}, "η_in_HSE06": 0.42}, {"nucleus": "⁶⁹Ga", "count": 2, "place_Å": "1.57 2.79 -0.68", "from_the_nearest_atom_with_the_most_spin_Å": 3.27, "neighbours": "4 N at 1.90 to 1.96 Å", "spin_on_each_atom": {"HSE06": 0.005, "DD-PBE0": 0.006, "r²SCAN": 0.006, "PBEsol": 0.008, "PBEsol on the mesh": 0.008}, "spin_in_its_sphere_in_HSE06": {"s": 0.002, "p": 0.002, "d": 0.002}, "isotropic_a_MHz": {"HSE06": 8.12, "DD-PBE0": 8.97, "r²SCAN": 9.41, "PBEsol": 11.3, "PBEsol on the mesh": 11.1}, "axial_b_MHz": {"HSE06": 0.66, "DD-PBE0": 0.67, "r²SCAN": 0.7, "PBEsol": 0.76, "PBEsol on the mesh": 0.76}, "principal_values_in_HSE06_MHz": [9.43, 7.87, 7.06], "axis_of_b_in_HSE06": "0.62 0.69 0.37", "quadrupole_coupling_eQVzz/h_MHz": {"HSE06": -16.3, "DD-PBE0": -16.1, "r²SCAN": -15.5, "PBEsol": -14.8, "PBEsol on the mesh": -14.8}, "η_in_HSE06": 0.26}, {"nucleus": "⁶⁹Ga", "count": 1, "place_Å": "0.00 2.07 1.98", "from_the_nearest_atom_with_the_most_spin_Å": 3.75, "neighbours": "3 N at 1.95 Å and 1 P at 2.20 Å", "spin_on_each_atom": {"HSE06": 0.005, "DD-PBE0": 0.006, "r²SCAN": 0.004, "PBEsol": 0.008, "PBEsol on the mesh": 0.008}, "spin_in_its_sphere_in_HSE06": {"s": -0.002, "p": -0.001, "d": 0.002}, "isotropic_a_MHz": {"HSE06": -7.59, "DD-PBE0": -7.95, "r²SCAN": -15.0, "PBEsol": -11.8, "PBEsol on the mesh": -12.0}, "axial_b_MHz": {"HSE06": 0.23, "DD-PBE0": 0.23, "r²SCAN": 0.29, "PBEsol": 0.19, "PBEsol on the mesh": 0.19}, "principal_values_in_HSE06_MHz": [-7.93, -7.71, -7.13], "axis_of_b_in_HSE06": "0.00 -0.27 0.96", "quadrupole_coupling_eQVzz/h_MHz": {"HSE06": -11.2, "DD-PBE0": -11.1, "r²SCAN": -11.6, "PBEsol": -10.3, "PBEsol on the mesh": -10.6}, "η_in_HSE06": 0.24}, {"nucleus": "¹⁴N", "count": 1, "place_Å": "0.00 0.04 -3.91", "from_the_nearest_atom_with_the_most_spin_Å": 2.79, "neighbours": "4 Ga at 1.95 to 1.98 Å", "spin_on_each_atom": {"HSE06": 0.026, "DD-PBE0": 0.027, "r²SCAN": 0.028, "PBEsol": 0.032, "PBEsol on the mesh": 0.032}, "spin_in_its_sphere_in_HSE06": {"s": 0.005, "p": 0.014}, "isotropic_a_MHz": {"HSE06": 3.56, "DD-PBE0": 3.8, "r²SCAN": 4.32, "PBEsol": 4.99, "PBEsol on the mesh": 4.65}, "core's_part_of_a_in_HSE06_MHz": -0.2, "axial_b_MHz": {"HSE06": 0.41, "DD-PBE0": 0.41, "r²SCAN": 0.41, "PBEsol": 0.39, "PBEsol on the mesh": 0.4}, "principal_values_in_HSE06_MHz": [4.38, 3.17, 3.12], "axis_of_b_in_HSE06": "0.00 -0.09 1.00", "quadrupole_coupling_eQVzz/h_MHz": {"HSE06": 0.12, "DD-PBE0": 0.12, "r²SCAN": 0.11, "PBEsol": 0.1, "PBEsol on the mesh": 0.12}, "η_in_HSE06": 0.85}], "agreement_between_methods": {"about": "Each is against HSE06. The overlap is 1 − Σ|s − s′|/Σ(|s| + |s′|) over all atoms, and is 1 where their spins are the same. The counts and the mean are over the shells above that have a principal value of 5 MHz or more in HSE06, and the mean is of the changes' sizes, in the principal value whose axis lies nearest to that of HSE06's largest.", "DD-PBE0": {"overlap_of_the_atoms'_spins": 0.99, "shells_with_the_same_sign_of_a": "7 of 7", "same_strongest_shell": true, "mean_change_in_the_largest_principal_value_percent": 8}, "r²SCAN": {"overlap_of_the_atoms'_spins": 0.97, "shells_with_the_same_sign_of_a": "7 of 7", "same_strongest_shell": true, "mean_change_in_the_largest_principal_value_percent": 32}, "PBEsol": {"overlap_of_the_atoms'_spins": 0.93, "shells_with_the_same_sign_of_a": "7 of 7", "same_strongest_shell": true, "mean_change_in_the_largest_principal_value_percent": 40}}, "host_crystal": {"space_group": "P6_3mc", "primitive_cell_Å": ["3.1839 0.0000 0.0000", "-1.5920 2.7574 0.0000", "0.0000 0.0000 5.1846"], "supercell_matrix": [[3, -1, 1], [-2, -3, 2], [1, -2, -2]], "nearest_image_Å": 12.6}, "run_times": ["a rough start in PBEsol or PBEsol+U, an HSE06 relaxation, and the couplings in HSE06 and then in the three other methods, and in PBEsol on a mesh, in VASP (156 atoms): 20,113 s on 32 vCPUs (AMD EPYC)."]}